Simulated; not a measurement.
{"formula": "SrPtAl2", "space_group": "Cmcm", "property": "surface energy and work function", "of": {"face": "(0 0 1)", "termination": "Al, with SrPt at 1.39 Å beneath it as cut"}, "method": {"name": "r²SCAN on a slab", "program": "dft", "known_error": "In our r²SCAN tests, work functions were 0.2 eV too low on average and up to 0.7 (37 faces of 16 crystals), and five elements' mean surface energies within 21% of measurement; compounds' are untested."}, "notes": ["The surface stress is rough: in our test on one face of a metal, it went from 0.8 to 1.9 N/m with the mesh and the thickness.", "The cut breaks 16.4 Sr–Al (3.47 Å), 8.2 Al–Al (2.80 Å), 8.2 Pt–Al (2.55 Å) and 4.1 Sr–Sr (3.84 Å) bonds per nm², for the two new faces together.", "The slab is bare and stoichiometric. A learned potential (PET-OMat) chose its cut and starting positions, from which r²SCAN relaxed it. A reconstruction may have been missed, and no other thickness was tried.", "The values leave out spin–orbit coupling."], "structure": {"cell": {"a": 4.23, "b": 11.502, "c": 7.345}, "sites": [["Sr", "4c", 0, 0.0483, 0.25], ["Pt", "4c", 0, 0.7791, 0.25], ["Al", "8f", 0, 0.3193, 0.0609]], "relaxed_in": "r²SCAN", "starting_structure": "a calculated one from the Open Quantum Materials Database", "slab": {"atoms": 16, "thickness_A": 14.7, "surface_cell": {"a": 4.23, "b": 6.13, "gamma": 69.8}}}, "values": {"surface_energy_J_per_m2": 1.17, "work_function_eV": 3.78, "tensile_surface_stress_averaged_over_directions_N_per_m": 0.0, "outer_atoms_move_out_from_slab_middle_A": {"Al": -0.21}}, "ground_state": {"method": "r²SCAN", "program": "dft", "energy_above_hull_meV_per_atom": 0, "magnetic_order": "none"}, "run_times": {"this_property": ["The learned potential PET-OMat, first guess at the structure, which DFT may not use (8 atoms): 19 s on 4 vCPUs (AMD EPYC).", "The learned potential PET-OMat, screening and relaxations of candidate slabs, 3 runs (at most 112 atoms): from 30 s (1 face) to 2.5 min (13 faces) on 16 vCPUs, summing to 3.9 min.", "r²SCAN relaxation in a fixed cell, 3 runs (cell with vacuum): from 31 s (24 atoms, 45 k-points, 5 steps) to 47 s (40 atoms, 20 k-points, 6 steps) on 16 vCPUs (Intel Xeon), summing to 1.8 min.", "r²SCAN single point, 6 runs: from 12 s (16 atoms, 169 k-points, cell with vacuum) to 58 s (8 atoms, 1,240 k-points) on 16 vCPUs, summing to 3.8 min.", "Together these used 2.5 vCPU-hours.", "These runs were for 3 cuts of its faces together."]}}